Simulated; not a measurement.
{"formula": "Ca12Al14O33", "space_group": "I-4", "property": "relaxed structure and ground state", "method": {"name": "r²SCAN0", "program": "dft", "in_general": "The crystal is relaxed with density functional theory in a plane-wave PAW code, using r²SCAN0, a hybrid of r²SCAN with a quarter of exact exchange, with spin. DFT starts from a learned potential's guess (PET-MAD or PET-OMat) where that lies near the starting structure, and from the starting structure too where the guess goes far. A few collinear magnetic orders are tried wherever a moment survives, and the relaxation keeps the starting symmetry unless such an order lowers it. All this is at 0 K, for perfectly ordered crystals, without zero-point energy, spin–orbit coupling, a Hubbard U or long-range dispersion forces. Here r²SCAN relaxes each crystal first and searches its magnetic orders. r²SCAN0 then relaxes it again on a coarser k-mesh, and its energy is corrected to the usual mesh by the change that r²SCAN shows between the two. In HSE06, where we tested it, that leaves an error of about 2 meV per atom in an insulator, and up to 20 in a metal. Where both functionals give a crystal no moments and a gap of over 0.15 eV, and r²SCAN shows that the coarser mesh displaces its structure, that is corrected in the same way.", "caveats": ["r²SCAN0 is meant for wide gaps. In our tests, those that it put under 5 eV were 0.8 eV too wide on average.", "The real crystal has an extra oxide ion in a sixth of its cages, at random. This is an ordered model of it."]}, "structure": {"cell": {"a": 11.947, "c": 11.85}, "sites": [["Ca", "4e", 0, 0, 0.321], ["Ca", "4f", 0, 0.5, 0.5145], ["Ca", "8g", 0.1112, 0.2468, 0.1226], ["Ca", "8g", 0.1353, 0.7544, 0.6232], ["Al", "2a", 0, 0, 0], ["Al", "2c", 0, 0.5, 0.25], ["Al", "8g", 0.0164, 0.7691, 0.8566], ["Al", "8g", 0.0182, 0.7304, 0.3925], ["Al", "8g", 0.126, 0.2504, 0.6255], ["O", "2b", 0, 0, 0.5], ["O", "8g", 0.0355, 0.1925, 0.7233], ["O", "8g", 0.0374, 0.3077, 0.5247], ["O", "8g", 0.0577, 0.5973, 0.3409], ["O", "8g", 0.0587, 0.8932, 0.9205], ["O", "8g", 0.0675, 0.3178, 0.9363], ["O", "8g", 0.0688, 0.194, 0.3069], ["O", "8g", 0.1472, 0.7113, 0.8165], ["O", "8g", 0.1534, 0.7797, 0.4269]], "relaxed_in": "r²SCAN0", "starting_structure": "a calculated one from the Alexandria database", "before_relaxation": {"space_group": "I-4", "cell": {"a": 12.117, "c": 12.015}, "sites": [["Ca", "4e", 0, 0, 0.3227], ["Ca", "4f", 0, 0.5, 0.5141], ["Ca", "8g", 0.1116, 0.2468, 0.1232], ["Ca", "8g", 0.1354, 0.7535, 0.6234], ["Al", "2a", 0, 0, 0], ["Al", "2c", 0, 0.5, 0.25], ["Al", "8g", 0.0167, 0.7694, 0.857], ["Al", "8g", 0.0179, 0.7304, 0.3927], ["Al", "8g", 0.1258, 0.2504, 0.6257], ["O", "2b", 0, 0, 0.5], ["O", "8g", 0.0352, 0.1921, 0.7234], ["O", "8g", 0.037, 0.3082, 0.5253], ["O", "8g", 0.0578, 0.5972, 0.3412], ["O", "8g", 0.0599, 0.8933, 0.9209], ["O", "8g", 0.0672, 0.3179, 0.9366], ["O", "8g", 0.0697, 0.1941, 0.3074], ["O", "8g", 0.1475, 0.7116, 0.8161], ["O", "8g", 0.1533, 0.7797, 0.4272]]}}, "values": {"volume_Å3_per_atom": 14.33, "density_g_per_cm3": 2.72, "formation_energy_eV_per_atom": -3.343, "band_gap_eV": 4.08, "least_direct_gap_eV": 4.08, "magnetic_order": "none"}, "notes_on_the_results": {"notes": ["Relaxed Ca₁₂Al₁₄O₃₃: space group I-4, 59 atoms in the primitive cell, 14.33 Å³ per atom, 2.72 g/cm³", "Neighbours: Ca1 has 5 O (1 at 2.12, 2 at 2.40 and 2 at 2.46 Å) [distorted CaO₅ square pyramid; 2 more O at 3.21 Å]. Ca2, Ca3 and Ca4 have 6 O at 2.31 to 2.54 Å [distorted CaO₆ trigonal prism]. Al1, Al2, Al3, Al4 and Al5 have 4 O at 1.71 to 1.77 Å [AlO₄ tetrahedron, angles 98 to 121°]. O1 has 2 Ca at 2.12 Å (180° apart). O2, O3, O4, O8 and O9 have 2 Al at 1.73 to 1.77 Å (136 to 138° apart) and 2 Ca at 2.34 to 2.54 Å. O5 has 2 Al at 1.73 and 1.74 Å (138° apart) and 1 Ca at 2.31 Å. O6 and O7 have 1 Al at 1.71 to 1.73 Å and 3 Ca at 2.33 to 2.46 Å. The shortest Ca–Al distance is 3.08 Å, Al–Al 3.23 Å and Ca–Ca 3.41 Å.", "Formation energy: −3.343 eV per atom, from fcc Ca (space group Fm-3m), fcc Al (space group Fm-3m) and O₂ molecules.", "Magnetism: no moments.", "r²SCAN had relaxed the crystal to 14.53 Å³ per atom.", "Band gap (r²SCAN0): 4.08 eV, direct, at Γ. On this structure r²SCAN's gap is 2.31 eV, and direct. r²SCAN0 is meant for wide gaps. In our tests, those that it put under 5 eV were 0.8 eV too wide on average."]}, "run_times": {"this_calculation": ["The learned potential PET-MAD, first guess at the structure, which DFT may not use (59 atoms): 22 s on 4 vCPUs (AMD EPYC).", "r²SCAN single point, 3 runs (59 atoms): from 22 s (4×4×4 k-mesh) to 24 s (45 k-points) on 16 vCPUs (AMD EPYC), summing to 69 s.", "r²SCAN single point (59 atoms, 2×2×2 k-mesh): 25 s on 4 vCPUs (AMD EPYC).", "r²SCAN relaxation (59 atoms, 16 k-points, 5 steps): 20 s on 16 vCPUs (AMD EPYC).", "r²SCAN0 relaxation (59 atoms, 2×2×2 k-mesh, 5 steps): 45 s on 32 vCPUs (AMD EPYC).", "r²SCAN single point with band energies, 2 runs (59 atoms, 16 k-points): 15 s (bands at 3 k-points) and 17 s (bands at 14 k-points) on 16 vCPUs (AMD EPYC).", "r²SCAN0 single point (59 atoms, 16 k-points): 57 s on 32 vCPUs (AMD EPYC).", "Together these used 90 vCPU-minutes."]}}